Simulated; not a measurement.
{"formula": "BaZnP2O7", "space_group": "P-1", "property": "relaxed structure and ground state", "method": {"name": "r²SCAN+D3", "program": "dft", "in_general": "The crystal is relaxed with density functional theory in a plane-wave PAW code, using r²SCAN+D3, with spin. That is r²SCAN, a meta-GGA functional, with the D3(BJ) correction for dispersion forces. DFT starts from a learned potential's guess (PET-MAD or PET-OMat) where that lies near the starting structure, and from the starting structure too where the guess goes far. A few collinear magnetic orders are tried wherever a moment survives, and the relaxation keeps the starting symmetry unless such an order lowers it. All this is at 0 K, for perfectly ordered crystals, without zero-point energy, spin–orbit coupling or a Hubbard U. D3 adds an attraction between pairs of atoms, whose strength goes by their elements and their numbers of neighbours. It is used with Becke–Johnson damping and without its three-body term. D4 has one, but its pair terms differ too, since they depend on charges and have other fitted numbers. In the binding between layers, chains or molecules, that difference outweighed the triples in about half of 38 crystals that we compared. For some elements the pairs' strength can change abruptly with the number of neighbours, which put steps of up to 75 meV per atom in the energies of their measured crystals as we scaled the cells. Such steps turned up with Cr, Mn, Fe, Co, Ni, Ge, Mo, Tc, Ru, Pd, In, Sn, W, Re, Tl and Pb, though seldom with some of them."}, "values": {"volume_Å3_per_atom": 12.87, "density_g_per_cm3": 4.42, "formation_energy_eV_per_atom": -2.656, "band_gap_eV": 5.33, "least_direct_gap_eV": 5.33, "magnetic_order": "none"}, "structure": {"cell": {"a": 5.296, "b": 7.269, "c": 7.562, "alpha": 102.48, "beta": 92.27, "gamma": 94.12}, "sites": [["Ba", "2i", 0.2034, 0.275, 0.4304], ["Zn", "2i", 0.2015, 0.1128, 0.8947], ["P", "2i", 0.2959, 0.7693, 0.2877], ["P", "2i", 0.294, 0.6855, 0.9011], ["O", "2i", 0.0647, 0.8861, 0.2989], ["O", "2i", 0.1086, 0.8423, 0.9066], ["O", "2i", 0.2163, 0.5153, 0.7558], ["O", "2i", 0.2704, 0.6248, 0.0928], ["O", "2i", 0.2945, 0.6526, 0.4301], ["O", "2i", 0.4328, 0.2318, 0.1028], ["O", "2i", 0.4584, 0.1053, 0.7023]], "relaxed_in": "r²SCAN+D3", "starting_structure": "a measured one from the Crystallography Open Database", "before_relaxation": {"space_group": "P-1", "cell": {"a": 5.316, "b": 7.309, "c": 7.579, "alpha": 102.68, "beta": 92.13, "gamma": 94.08}, "sites": [["Ba", "2i", 0.2067, 0.2754, 0.4304], ["Zn", "2i", 0.204, 0.1113, 0.8931], ["P", "2i", 0.2926, 0.7691, 0.2865], ["P", "2i", 0.2939, 0.6866, 0.9006], ["O", "2i", 0.0631, 0.8865, 0.2984], ["O", "2i", 0.1105, 0.8422, 0.9039], ["O", "2i", 0.219, 0.516, 0.7547], ["O", "2i", 0.2679, 0.6269, 0.0913], ["O", "2i", 0.2895, 0.652, 0.4279], ["O", "2i", 0.4336, 0.2314, 0.1021], ["O", "2i", 0.4628, 0.107, 0.7022]]}}, "measured": ["Measured at an unlisted temperature: a = 5.316 Å, b = 7.309 Å, c = 7.579 Å, α = 102.68°, β = 92.13° and γ = 94.08° (Zhurnal Neorganicheskoi Khimii 36, 847, 1991; COD 1535769). The relaxed volume is 1.1% smaller. In the measured cell, the relaxed fractional coordinates put every atom within 0.03 Å of its measured place."], "notes_on_the_results": {"notes": ["Relaxed BaZnP₂O₇: space group P-1, 22 atoms in the primitive cell, 12.87 Å³ per atom, 4.42 g/cm³", "Neighbours: Ba has 10 O at 2.69 to 3.23 Å [1 more O at 3.39 Å]. Zn has 5 O at 1.96 to 2.26 Å [distorted ZnO₅ square pyramid]. P1 and P2 have 4 O at 1.49 to 1.61 Å. O1 has 1 P at 1.53 Å, 1 Zn at 1.99 Å (P–O–Zn 128°) and 2 Ba at 2.82 and 2.93 Å. O2 has 1 P at 1.55 Å, 2 Zn at 2.01 and 2.26 Å and 1 Ba at 2.91 Å. O3 has 1 P at 1.49 Å and 2 Ba at 2.69 and 3.23 Å. O4 has 2 P at 1.61 Å (125° apart). O5 has 1 P at 1.51 Å and 3 Ba (1 at 2.75, 1 at 2.79 and 1 at 2.92 Å). O6 and O7 have 1 P at 1.52 to 1.53 Å, 1 Zn at 1.96 to 2.03 Å (P–O–Zn 127 to 128°) and 1 Ba at 2.77 to 2.95 Å. The shortest Zn–Zn distance is 3.27 Å, Ba–P 3.41 Å and Ba–Zn 3.78 Å.", "Formation energy: −2.656 eV per atom, from bcc Ba (space group Im-3m), hcp Zn (space group P6_3/mmc), black P (space group Cmce; measured enthalpies usually start from red P or else from white P, which lies higher) and O₂ molecules.", "Magnetism: no moments survive from a start with parallel spins.", "Band gap (r²SCAN+D3): 5.33 eV, direct, at Γ."]}, "run_times": {"this_calculation": ["The learned potential PET-MAD, first guess at the structure, which DFT may not use (22 atoms): 26 s on 4 vCPUs (Intel Xeon).", "r²SCAN+D3 single point, 2 runs (22 atoms): 10 s (36 k-points, spin-polarised) and 11 s (140 k-points) on 16 vCPUs (Intel Xeon).", "r²SCAN+D3 relaxation (22 atoms, 36 k-points, 8 steps): 11 s on 16 vCPUs (Intel Xeon).", "r²SCAN+D3 single point with band energies (22 atoms, 36 k-points, bands at 100 k-points): 11 s on 16 vCPUs (AMD EPYC).", "r²SCAN+D3 single point with band energies (22 atoms, 36 k-points, bands at 7 k-points): 7 s on 4 vCPUs (AMD EPYC).", "s-dftd3, D3 dispersion energies at several volumes (22 atoms): 1 s on 4 vCPUs (Intel Xeon).", "Together these used 14 vCPU-minutes."]}}